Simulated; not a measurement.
{"formula": "HfP2Se6", "space_group": "R3", "property": "infrared spectrum", "method": {"name": "r²SCAN+rVV10, from the harmonic vibrations at Γ and the Born charges, with the response to a field in r²SCAN", "program": "dft", "known_error": "In our tests of r²SCAN on 200 measured infrared and Raman lines of 41 crystals, half of the frequencies were within 1.6% and nine in ten within 7%, soft ones worst, but no intensity was compared with a measurement."}, "notes": ["By symmetry, the optical modes are 8A + 8E, seen in both Raman and infrared spectra.", "Only a few kinds of bond are examined in naming a mode's motion, so it may also stretch others.", "The lines are at their harmonic, transverse frequencies. Stability away from Γ wasn't calculated. Intensities are areas, averaged over directions and for a mole of the formula as it's written. A relative one has the largest as 100. Brackets give the direction of the field that is absorbed. Only the main shares of the kinetic energy are given.", "The values leave out spin–orbit coupling.", "The remaining notes are on the crystal's structure and ground state.", "The gap in r²SCAN+rVV10 is typically 20 to 30% too narrow, by our tests."], "values": {"infrared_active_lines": 16, "strongest_line_cm-1": 434, "its_intensity_km_per_mol": 1230, "total_intensity_km_per_mol": 2230, "highest_polar_longitudinal_frequency_cm-1": 503, "lines": [{"frequency_cm-1": 63, "symmetry": "A (∥ c)", "relative_intensity": 0, "raman_active": true, "kinetic_energy": "Se 82%, Hf 17%", "motion": "turns P₂Se₆ groups"}, {"frequency_cm-1": 66, "symmetry": "E (⊥ c)", "relative_intensity": 0, "raman_active": true, "kinetic_energy": "Se 96%"}, {"frequency_cm-1": 79, "symmetry": "A (∥ c)", "relative_intensity": 0, "raman_active": true, "kinetic_energy": "Se 100%", "motion": "bends P₂Se₆ groups"}, {"frequency_cm-1": 94, "symmetry": "E (⊥ c)", "relative_intensity": 5, "raman_active": true, "kinetic_energy": "Se 75%, Hf 25%", "motion": "bends P₂Se₆ groups"}, {"frequency_cm-1": 119, "symmetry": "E (⊥ c)", "relative_intensity": 1, "raman_active": true, "kinetic_energy": "Se 78%", "motion": "bends P₂Se₆ groups"}, {"frequency_cm-1": 125, "symmetry": "A (∥ c)", "relative_intensity": 0, "raman_active": true, "kinetic_energy": "Se 42%, P 29%, Hf 29%"}, {"frequency_cm-1": 141, "symmetry": "E (⊥ c)", "relative_intensity": 5, "raman_active": true, "kinetic_energy": "Se 82%", "motion": "bends P₂Se₆ groups"}, {"frequency_cm-1": 170, "symmetry": "E (⊥ c)", "relative_intensity": 0, "raman_active": true, "kinetic_energy": "Se 97%", "motion": "bends P₂Se₆ groups"}, {"frequency_cm-1": 173, "symmetry": "A (∥ c)", "relative_intensity": 0, "raman_active": true, "kinetic_energy": "Se 99%", "motion": "bends P₂Se₆ groups"}, {"frequency_cm-1": 183, "symmetry": "E (⊥ c)", "relative_intensity": 46, "raman_active": true, "kinetic_energy": "Se 72%, Hf 27%", "motion": "stretches Hf–Se"}, {"frequency_cm-1": 220, "symmetry": "A (∥ c)", "relative_intensity": 4, "raman_active": true, "kinetic_energy": "Se 74%, Hf 25%", "motion": "stretches Hf–Se"}, {"frequency_cm-1": 222, "symmetry": "A (∥ c)", "relative_intensity": 0, "raman_active": true, "kinetic_energy": "Se 98%"}, {"frequency_cm-1": 309, "symmetry": "A (∥ c)", "relative_intensity": 3, "raman_active": true, "kinetic_energy": "P 61%, Se 35%", "motion": "stretches P–Se symmetrically"}, {"frequency_cm-1": 434, "symmetry": "E (⊥ c)", "relative_intensity": 100, "raman_active": true, "kinetic_energy": "P 81%, Se 19%", "motion": "stretches P–Se antisymmetrically"}, {"frequency_cm-1": 439, "symmetry": "E (⊥ c)", "relative_intensity": 16, "raman_active": true, "kinetic_energy": "P 84%, Se 15%", "motion": "stretches P–Se antisymmetrically"}, {"frequency_cm-1": 503, "symmetry": "A (∥ c)", "relative_intensity": 0, "raman_active": true, "kinetic_energy": "P 97%"}]}, "structure": {"cell": {"a": 6.446, "c": 20.14}, "sites": [["Hf", "3a", 0, 0, 0], ["P", "3a", 0, 0, 0.2774], ["P", "3a", 0, 0, 0.3871], ["Se", "9b", 0.0059, 0.3609, 0.7517], ["Se", "9b", 0.0091, 0.6427, 0.5801]], "relaxed_in": "r²SCAN+rVV10", "starting_structure": "a calculated one from the Open Quantum Materials Database"}, "ground_state": {"method": "r²SCAN+rVV10", "program": "dft", "energy_above_hull_meV_per_atom": 0, "magnetic_order": "none"}, "notes_on_the_results": {"notes": ["The Born charges, as means over directions and each element's atoms, are 3.97 for Hf, 2.10 for P and −1.36 for Se. A line's dipole needn't follow from the mean Born charges, since their principal values run from 2.90 to 4.51 for Hf, from 0.33 to 2.98 for P and from −2.71 to −0.41 for Se."]}, "run_times": {"this_property": ["r²SCAN+rVV10 finite-difference Γ-point phonons with their ground state (9 atoms, 81 k-points): 74 s on 16 vCPUs (AMD EPYC).", "r²SCAN DFPT permittivity and Born charges with their ground state (9 atoms, 81 k-points, further k-points of its own for the field's response): 28 s on 16 vCPUs (AMD EPYC).", "Together these used 27 vCPU-minutes."]}}